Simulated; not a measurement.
{"formula": "Cr2Pu5S12", "space_group": "C2/m", "property": "electric field gradients and quadrupole couplings", "method": {"name": "r²SCAN", "program": "dft", "known_error": "In our tests on 74 crystals, none a known magnet or with a U, 83 quadrupole couplings lay typically 10% from the measured ones, but small ones can be far off, and in four salts with nearly degenerate d orbitals Fe's Mössbauer splittings were mostly 1.6 to 3 times too large."}, "notes": ["The gradients are for atoms at rest. Vzz is the tensor's principal value of largest size. A coupling is the size of eQVzz/h, for the isotope's tabulated quadrupole moment Q (Stone, IAEA, INDC(NDS)-0833, 2021). A site's number counts its element's sites in the structure's order.", "Spin–orbit coupling is left out, which can move the gradients at and beside Pu. In our tests it moved some heavy elements' by next to nothing, and Bi's in Bi₂Se₃ by over half.", "The remaining notes are on the crystal's structure and ground state.", "A partly filled 5f shell has several states in r²SCAN, and a calculation can end in one that is up to 0.1 eV per atom above the lowest, with another gap and another ranking of the magnetic orders.", "r²SCAN puts the filled 5f levels of plutonium too high and the empty ones too low, so the real gap may be much wider than r²SCAN's.", "With spin–orbit coupling a gap in r²SCAN is usually too narrow, so it needn't be nearer the real one than the gap without.", "r²SCAN can choose the wrong magnetic order, or give one to a crystal that really has none."], "caution": "Some of these results are doubtful; see the notes after them.", "values": {"sites": {"Cr": {"Vzz_1e21_V_per_m2": 0.8, "asymmetry": 0.46, "isotope": "53Cr", "quadrupole_coupling_size_MHz": 2.89, "highest_NQR_line_MHz": 1.5}, "Pu1": {"Vzz_1e21_V_per_m2": null}, "Pu2": {"Vzz_1e21_V_per_m2": null}, "Pu3": {"Vzz_1e21_V_per_m2": null}, "S1": {"Vzz_1e21_V_per_m2": -2.52, "asymmetry": 0.15, "Vzz_axis": "at 88° to its shortest bond (to Cr)", "isotope": "33S", "quadrupole_coupling_size_MHz": 4.23, "highest_NQR_line_MHz": 2.12}, "S2": {"Vzz_1e21_V_per_m2": -3.43, "asymmetry": 0.62, "Vzz_axis": "at 85° to its shortest bond (to Cr)", "isotope": "33S", "quadrupole_coupling_size_MHz": 5.75, "highest_NQR_line_MHz": 3.06}, "S3": {"Vzz_1e21_V_per_m2": -1.6, "asymmetry": 0.83, "isotope": "33S", "quadrupole_coupling_size_MHz": 2.68, "highest_NQR_line_MHz": 1.49}, "S4": {"Vzz_1e21_V_per_m2": 3.83, "asymmetry": 0.07, "Vzz_axis": "towards a neighbouring Cr", "isotope": "33S", "quadrupole_coupling_size_MHz": 6.42, "highest_NQR_line_MHz": 3.21}}}, "structure": {"cell": {"a": 15.106, "b": 6.954, "c": 8.496, "beta": 105.74}, "sites": [["Cr", "4g", 0, 0.2485, 0], ["Pu", "2c", 0, 0, 0.5], ["Pu", "4i", 0.3054, 0, 0.653], ["Pu", "4i", 0.3156, 0, 0.1571], ["S", "4i", 0.0014, 0, 0.8111], ["S", "4i", 0.4971, 0, 0.7987], ["S", "8j", 0.1508, 0.2465, 0.5731], ["S", "8j", 0.165, 0.252, 0.084]], "relaxed_in": "r²SCAN", "starting_structure": "a calculated one from the Alexandria database"}, "ground_state": {"method": "r²SCAN", "program": "dft", "energy_above_hull_meV_per_atom": 6, "magnetic_order": "ferromagnetic", "kind_of_order_is_decided_in_this_method": false}, "notes_on_the_results": {"notes": ["In 10²¹ V/m², Vzz comes out as +42.2 (asymmetry 0.11) at Pu1, +13.9 (asymmetry 0.86) at Pu2 and −15.2 (asymmetry 0.46) at Pu3. That isn't given as a value, since the f shell may be partly filled, and this calculation can't be relied on for which of its orbitals are filled.", "By Löwdin's projections, S1's p orbital along the axis of Vzz holds 1.56 electrons, and the two across it 1.50 each on average; S2's p orbital along the axis of Vzz holds 1.57 electrons, and the two across it 1.53 each on average; S4's p orbital along the axis of Vzz holds 1.47 electrons, and the two across it 1.53 each on average. These counts move charge from anions to cations, so they compare only between sites with like neighbours, and to about 0.03 electron. In our tests an imbalance of under 0.2 electron followed the gradient poorly.", "The gradients are those of the magnetic state, whose order, uneven filling of the orbitals or slight distortion can give a site a gradient or an asymmetry that the structure's symmetry forbids. Where it makes a site's atoms differ, the largest is given. Vzz runs from −1.60 to +1.43 at S3 and from +3.26 to +3.83 at S4. An NQR line leaves out the hyperfine field of that order, which would split it.", "Where the asymmetry is near 1, Vzz's sign and axis say little.", "The remaining notes are on the crystal's structure and ground state.", "The ground state's moments on plutonium are the spins alone, without the orbital moments that spin–orbit coupling brings. The real moments on plutonium, and their order, may be quite different, or they may vanish.", "The magnetic order is undecided, since an order that lay near or below parallel spins in rougher runs has no final run on this structure.", "A distortion to a lower symmetry shifts atoms by up to 0.05 Å, which is averaged out in the structure that is given."]}, "run_times": {"this_property": ["r²SCAN single point with electric field gradients (19 atoms, 96 k-points, spin-polarised): 11 min on 16 vCPUs (Intel Xeon).", "r²SCAN single point (19 atoms, 96 k-points, spin-polarised): 9.5 min on 16 vCPUs (Intel Xeon).", "Together these used 5.4 vCPU-hours."]}}